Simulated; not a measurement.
{"formula": "Y2TaPt4Ga3", "space_group": "P-4m2", "property": "electric field gradients and quadrupole couplings", "method": {"name": "r²SCAN", "program": "our DFT code", "known_error": "In our tests on 74 crystals, none a known magnet or with a U, 83 quadrupole couplings lay typically 10% from the measured ones, but small ones can be far off, and in four salts with nearly degenerate d orbitals Fe's Mössbauer splittings were mostly 1.6 to 3 times too large."}, "notes": ["The gradients are for atoms at rest. Vzz is the tensor's principal value of largest size. A coupling is the size of eQVzz/h, for the isotope's tabulated quadrupole moment Q (Stone, IAEA, INDC(NDS)-0833, 2021). A site's number counts its element's sites in the structure's order. The gradients are calculated with harder PAW data than usual, which can change the gradients at elements other than Pt by about a tenth.", "Spin–orbit coupling is left out, which can move the gradients at and beside Ta and Pt. In our tests it moved some heavy elements' by next to nothing, and Bi's in Bi₂Se₃ by over half.", "The gradients are those of the magnetic state, whose order, uneven filling of the orbitals or slight distortion can give a site a gradient or an asymmetry that the structure's symmetry forbids. Where it makes a site's atoms differ, the largest is given. An NQR line leaves out the hyperfine field of that order, which would split it."], "caution": "Some of these results are doubtful; see the notes after them.", "values": {"sites": {"Y": {"Vzz_1e21_V_per_m2": -3.54, "asymmetry": 0.67}, "Ta": {"Vzz_1e21_V_per_m2": null}, "Ga1": {"Vzz_1e21_V_per_m2": 3.5, "asymmetry": 0.0, "isotope": "69Ga", "quadrupole_coupling_size_MHz": 14.5, "highest_NQR_line_MHz": 7.23}, "Ga2": {"Vzz_1e21_V_per_m2": -5.5, "asymmetry": 0.07, "isotope": "69Ga", "quadrupole_coupling_size_MHz": 22.7, "highest_NQR_line_MHz": 11.4}}}, "structure": {"cell": {"a": 4.11, "c": 11.037}, "sites": [["Y", "2g", 0, 0.5, 0.2593], ["Ta", "1a", 0, 0, 0], ["Pt", "1c", 0.5, 0.5, 0.5], ["Pt", "1d", 0, 0, 0.5], ["Pt", "2g", 0, 0.5, 0.8569], ["Ga", "1b", 0.5, 0.5, 0], ["Ga", "2g", 0, 0.5, 0.634]], "relaxed_in": "r²SCAN", "starting_structure": "a calculated one from the Alexandria database"}, "ground_state": {"method": "r²SCAN", "program": "our DFT code", "energy_above_hull_meV_per_atom": 81, "magnetic_order": "ferromagnetic", "kind_of_order_is_decided_in_this_method": false}, "notes_on_the_results": {"notes": ["In 10²¹ V/m², Vzz comes out as −0.49 (asymmetry 0.00) at Ta. That isn't given as a value, since it changes much with the k-points.", "At Pt1, a coarser mesh of k-points changes the gradient by 8%.", "By Löwdin's projections, Pt1's d orbitals hold 8.96 electrons, and dxy + dx²−y² − (dxz + dyz)/2 − dz² is −0.05, with z along the axis of Vzz; Pt2's d orbitals hold 8.97 electrons, and dxy + dx²−y² − (dxz + dyz)/2 − dz² is −0.06, with z along the axis of Vzz; Pt3's d orbitals hold 8.86 electrons, and dxy + dx²−y² − (dxz + dyz)/2 − dz² is +0.08, with z along the axis of Vzz. These counts move charge from anions to cations, so they compare only between sites with like neighbours, and to about 0.03 electron. A positive imbalance makes Vzz more positive, but uneven p orbitals, which aren't counted, often outweigh it.", "The gradient at Pt1, Pt2 and Pt3 is what is left of large parts that cancel. In our repeats of gradients over 0.3 × 10²¹ V/m² that passed our other checks, our DFT code's and VASP's sizes differed by over a quarter at 3 of 36 sites of Pd and 12 of 55 of Pt.", "At Y, Ga1 and Ga2, a coarser mesh of k-points may change the gradient by up to a quarter, or by 0.04 × 10²¹ V/m² where it is small.", "The remaining notes are on the crystal's structure and ground state.", "The magnetic order is undecided, since a rougher run with opposed spins, which are slight within the atomic spheres, ended near or below parallel spins and wasn't followed up. DFT often gives a metal weak moments that the real one lacks, so this one's may not be real.", "The moments vanish in a run with spin–orbit coupling, so the magnetic order that is given may exist only without it."]}, "run_times": {"this_property": ["Our DFT code, r²SCAN single point with electric field gradients, 2 runs (10 atoms, spin-polarised, 800 eV cutoff): 2.6 min (968 k-points) and 9.2 min (2,000 k-points) on 16 vCPUs.", "Our DFT code, r²SCAN single point (10 atoms, 432 k-points, spin-polarised): 3.4 min on 4 vCPUs (Intel Xeon).", "Together these used 3.4 vCPU-hours."]}}